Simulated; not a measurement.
{"formula": "Re3Fe2", "space_group": "P4_132", "property": "relaxed structure and formation energy", "method": {"name": "r²SCAN", "program": "dft", "known_error": "On magnetic metals in our tests, it missed measured formation enthalpies by 0.08 eV per atom and volumes by 2% on average. Its competing phases and elements may have used any of our builds. Put on one zero, their energies agreed within 0.13 meV per atom in nine of ten, but about one magnetic run in fifty ended in another state."}, "notes": ["A learned potential took the relaxation's first steps, and DFT finished it. No distortion of lower symmetry was looked for, except any that an order of spins or orbitals brings, so the crystal may be unstable against one.", "The values with spin–orbit coupling rest on a further run, with no atom moved and the spins started along c. All the others leave it out.", "The hull is built from a list of measured and predicted phases of these elements, in the same method. Most of those were relaxed by a learned potential and then loosely by DFT, which in a few left the potential's cell as it was.", "In our tests the cohesive energies of 22 transition metals missed by 0.4 eV per atom on average, and a compound carries its elements' errors in proportion.", "The states at the Fermi level are averaged over about 0.1 eV.", "Our list of phases has no other structure of this formula, so none was compared.", "r²SCAN puts the magnetic metals Cr, Fe and Co too low in energy beside many of their compounds, so one that has been made can seem unstable, most of all where that element is among its competing phases. In our tests, the formation energies of CoSb, Co₂P, Zr₂Co, HfCo₂, FeGe, FeSi and Cr₃Si lay about 0.1 to 0.2 eV per atom above measured ones, but those of Pt's alloys with Cr or Fe (CrPt₃, FePt, FePt₃ and Fe₃Pt) lay about as far below.", "r²SCAN can give a metal moments that are too large, or that the real one lacks, and can choose the wrong order."], "values": {"formation_energy_eV_per_atom": 0.1, "energy_above_hull_meV_per_atom": 100, "cohesive_energy_eV_per_atom": 6.29, "band_gap_eV": 0.0, "states_at_fermi_level_per_eV_per_atom": 0.81, "unenhanced_sommerfeld_coefficient_mJ_per_K2_per_mol_of_atoms": 1.91, "density_g_per_cm3": 16.84, "volume_Å3_per_atom": 13.22, "magnetic_order": "ferromagnetic", "kind_of_order_is_decided_in_this_method": true, "net_moment_μB_per_formula_unit": 3.82, "formation_energy_with_spin_orbit_eV_per_atom": 0.109, "band_gap_with_spin_orbit_eV": 0.0, "states_at_fermi_level_with_spin_orbit_per_eV_per_atom": 0.83, "dimensions_of_bonding": 3, "is_polar": false, "nearest_neighbours_Å": {"Fe–Fe": 2.42, "Re–Fe": 2.61}, "neighbours": {"Re": "6 Fe (2 at 2.61, 2 at 2.68 and 2 at 2.71 Å) and 6 Re (4 at 2.67 and 2 at 2.77 Å)", "Fe": "3 Fe at 2.42 Å and 9 Re (3 at 2.61, 3 at 2.68 and 3 at 2.71 Å) [icosahedron]"}, "lowest_mixture_of_other_formulas": [{"formula": "Re", "share_of_atoms": 0.6}, {"formula": "Fe", "share_of_atoms": 0.4}], "energy_above_that_mixture_meV_per_atom": 100}, "structure": {"cell": {"a": 6.418}, "sites": [["Re", "12d", 0.125, 0.1989, 0.4489], ["Fe", "8c", 0.0606, 0.0606, 0.0606]], "relaxed_in": "r²SCAN", "before_relaxation": {"source": "a calculated one from the Materials Project", "space_group": "P4_132", "cell": {"a": 6.43}, "sites": [["Re", "12d", 0.125, 0.1989, 0.4489], ["Fe", "8c", 0.0606, 0.0606, 0.0606]]}}, "notes_on_the_results": {"notes": ["The formation energy is relative to hcp Re and ferromagnetic bcc Fe.", "The relaxed crystal is itself among the listed phases, one from the Materials Project, and the Materials Project or the COD lists a sample in its space group."]}, "run_times": {"relaxation_and_ground_state": ["r²SCAN single point, 3 runs: from 17 s (20 atoms, 32 k-points, spin-polarised) to 48 s (40 atoms, 16 k-points, spin-polarised) on 4 vCPUs (AMD EPYC), summing to 85 s.", "r²SCAN single point, 18 runs (spin-polarised): from 14 s (20 atoms, 256 k-points, light settings) to 2.5 min (40 atoms, 216 k-points) on 16 vCPUs (AMD EPYC), summing to 15 min.", "r²SCAN relaxation, 6 runs (spin-polarised): from 20 s (20 atoms, 128 k-points, 4 steps) to 3.0 min (40 atoms, 72 k-points, 8 steps) on 16 vCPUs (AMD EPYC), summing to 9.6 min.", "r²SCAN single point with band energies (20 atoms, 432 k-points, bands at 44 k-points, spin-polarised): 42 s on 16 vCPUs (AMD EPYC).", "r²SCAN single point with density of states (20 atoms, 5×5×5 k-mesh, 10×10×10 k-mesh for the density of states, spin-polarised): 43 s on 16 vCPUs (AMD EPYC).", "r²SCAN+SOC single point with density of states (20 atoms, 5×5×5 k-mesh, 10×10×10 k-mesh for the density of states): 3.8 min on 16 vCPUs (AMD EPYC).", "Together these used 8.1 vCPU-hours."]}}